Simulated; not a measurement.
{"formula": "TiCo4Rh", "space_group": "F-43m", "property": "electric field gradients and quadrupole couplings", "method": {"name": "r²SCAN", "program": "dft", "known_error": "In our tests on 74 crystals, none a known magnet or with a U, 83 quadrupole couplings lay typically 10% from the measured ones, but small ones can be far off, and in four salts with nearly degenerate d orbitals Fe's Mössbauer splittings were mostly 1.6 to 3 times too large."}, "notes": ["The gradients are for atoms at rest. Vzz is the tensor's principal value of largest size. A coupling is the size of eQVzz/h, for the isotope's tabulated quadrupole moment Q (Stone, IAEA, INDC(NDS)-0833, 2021).", "The gradients are those of the magnetic state, whose order, uneven filling of the orbitals or slight distortion can give a site a gradient or an asymmetry that the structure's symmetry forbids. Where it makes a site's atoms differ, the largest is given. An NQR line leaves out the hyperfine field of that order, which would split it.", "The remaining notes are on the crystal's structure and ground state.", "r²SCAN puts the magnetic metals Cr, Fe and Co too low in energy beside many of their compounds, so one that has been made can seem unstable, most of all where that element is among its competing phases.", "r²SCAN can give a metal moments that are too large, or that the real one lacks, and can choose the wrong order."], "caution": "The crystal's structure or ground state is in some doubt; see the notes after the results.", "values": {"sites": {"Ti": {"Vzz_1e21_V_per_m2": 0.0}, "Co": {"Vzz_1e21_V_per_m2": -5.36, "asymmetry": 0.0, "Vzz_axis": "along ⟨111⟩", "isotope": "59Co", "quadrupole_coupling_size_MHz": 54.4, "highest_NQR_line_MHz": 11.7}, "Rh": {"Vzz_1e21_V_per_m2": 0.0}}}, "structure": {"cell": {"a": 6.633}, "sites": [["Ti", "4a", 0, 0, 0], ["Co", "16e", 0.6251, 0.6251, 0.6251], ["Rh", "4c", 0.25, 0.25, 0.25]], "relaxed_in": "r²SCAN", "starting_structure": "a calculated one from the Alexandria database"}, "ground_state": {"method": "r²SCAN", "program": "dft", "energy_above_hull_meV_per_atom": 56, "magnetic_order": "ferrimagnetic"}, "notes_on_the_results": {"notes": ["Among the atoms of Co, Vzz lies along 4 different directions.", "By Löwdin's projections, Co's d orbitals hold 7.73 electrons, and dxy + dx²−y² − (dxz + dyz)/2 − dz² is −0.04, with z along the axis of Vzz. These counts move charge from anions to cations, so they compare only between sites with like neighbours, and to about 0.03 electron. A positive imbalance makes Vzz more positive, but uneven p orbitals, which aren't counted, often outweigh it.", "The remaining notes are on the crystal's structure and ground state.", "The ground state leaves out spin–orbit coupling, which is strong on Rh, and can change or remove the moments, and with them the order and any gap."]}, "run_times": {"this_property": ["r²SCAN single point with electric field gradients (6 atoms, 5,488 k-points, spin-polarised): 28 s on 16 vCPUs (AMD EPYC).", "r²SCAN single point with electric field gradients (6 atoms, 14×14×14 k-mesh, spin-polarised): 62 s on 4 vCPUs (AMD EPYC).", "r²SCAN single point (6 atoms, 11×11×11 k-mesh, spin-polarised): 43 s on 4 vCPUs (AMD EPYC).", "Together these used 14 vCPU-minutes."]}}